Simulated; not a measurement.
{"material": "amorphous Si₉₀La₁₀ oxide", "nominal_atomic_percent": {"La": 3.39, "O": 66.1, "Si": 30.51}, "how_its_cells_were_made": "The learned potential PET-MAD-S 1.6 cooled 6 melts of about 100 atoms (starting temperature 4100 to 4500 K) at 91 to 99 K/ps, with its pressure corrected to DFT's, to 45% of their starting temperature, and then to 300 K in a few ps. VASP, in r²SCAN+rVV10 without spin, then relaxed each glass's atoms and volume at 0 K. Springs kept the hot anions from pairing. So fast a quench leaves more disorder than a real glass has, and the composition may really crystallise or unmix.", "cell": "Number 1 of 6. One cell's values scatter about the glass's.", "atoms_in_the_cell": {"La": 4, "O": 66, "Si": 30}, "structure": {"method": "A learned potential's quench, last relaxed in r²SCAN+rVV10 by our DFT code.", "cubic_cell_side_angstrom": 11.487, "positions_angstrom": {"La": [[2.04, 8.16, 9.14], [1.22, 1.41, 9.63], [9.99, 0.91, 0.41], [4.53, 7.09, 0.88]], "O": [[6.67, 4.84, 5.99], [8.51, 9.28, 2.57], [5.59, 3.23, 8.35], [0.12, 11.39, 6.11], [0.39, 0.29, 3.49], [1.29, 2.21, 7.56], [5.56, 5.21, 1.52], [6.14, 10.46, 9.92], [10.17, 1.15, 9.48], [5.59, 2.29, 10.76], [1.9, 8.97, 11.14], [7.0, 7.16, 2.2], [7.55, 4.96, 3.49], [3.48, 3.15, 3.29], [3.87, 0.31, 10.31], [4.75, 0.03, 7.91], [10.91, 9.45, 0.48], [2.15, 5.26, 4.18], [4.55, 5.51, 7.45], [8.87, 2.79, 0.31], [7.35, 4.13, 10.09], [11.01, 7.28, 10.48], [10.61, 9.33, 7.41], [5.51, 1.6, 3.18], [1.02, 3.54, 2.5], [3.56, 3.25, 6.67], [8.2, 8.42, 7.49], [7.48, 2.08, 4.98], [1.55, 9.15, 6.78], [7.55, 1.62, 9.15], [3.9, 9.31, 9.13], [4.64, 5.84, 4.76], [9.78, 4.92, 10.34], [2.41, 4.27, 0.25], [1.02, 10.73, 8.65], [1.56, 2.78, 5.0], [3.0, 0.79, 6.07], [2.82, 7.53, 5.31], [8.84, 7.85, 0.41], [3.99, 9.84, 5.99], [8.15, 5.2, 0.92], [3.79, 1.76, 1.09], [1.65, 10.09, 1.91], [8.44, 6.64, 5.42], [9.76, 10.53, 4.48], [9.1, 4.03, 5.41], [9.42, 9.19, 9.71], [10.07, 1.65, 4.74], [3.31, 6.4, 10.4], [3.42, 7.13, 2.75], [8.24, 10.95, 0.09], [3.2, 3.99, 9.21], [6.09, 7.38, 6.36], [0.77, 0.02, 11.44], [8.66, 11.03, 7.97], [0.08, 5.27, 0.74], [6.5, 9.08, 0.69], [5.69, 0.06, 0.72], [0.98, 5.34, 9.76], [7.38, 11.33, 3.63], [7.59, 9.13, 5.05], [9.11, 2.0, 7.13], [0.32, 2.68, 0.05], [3.05, 0.5, 3.21], [5.58, 0.37, 5.49], [1.96, 9.88, 4.36]], "Si": [[10.03, 8.48, 11.02], [1.79, 10.98, 3.22], [8.94, 2.43, 5.6], [4.65, 10.7, 9.3], [3.25, 6.44, 4.18], [4.75, 1.13, 11.46], [6.73, 10.56, 11.43], [4.32, 11.39, 6.36], [0.93, 3.87, 0.92], [6.55, 2.82, 9.58], [2.03, 3.71, 3.76], [7.04, 5.5, 2.05], [8.31, 10.06, 3.96], [6.47, 1.0, 4.32], [8.92, 1.09, 8.47], [3.97, 1.75, 2.71], [7.96, 5.12, 5.04], [4.23, 3.98, 7.93], [2.63, 9.1, 5.56], [11.15, 5.67, 10.71], [8.56, 4.21, 11.19], [0.43, 10.27, 7.24], [9.18, 9.52, 8.15], [2.3, 2.25, 6.35], [7.6, 7.89, 6.09], [5.45, 5.9, 6.15], [2.52, 5.0, 10.29], [0.99, 10.01, 0.44], [7.77, 8.37, 1.48], [10.83, 0.23, 4.73]]}}, "density": {"method": "The volume that VASP's r²SCAN+rVV10 gave after the learned potential's quench.", "known_error": "It was 4% from the measured density (root mean square) in 45 oxide glasses and dense films.", "g_per_cm3": 2.69}, "thermal_conductivity": {"method": "Calculated by the harmonic theory of Allen and Feldman, in r²SCAN+rVV10 without spin, by our plane-wave PAW DFT code. That relaxed the cell's atoms again at its volume, to 0.003 eV/Å, and found its force constants by perturbation theory, at 500 eV and Γ. They were interpolated to 4×4×4 wavevectors, with the long-ranged forces of the Born charges. A mode's diffusivity sums its couplings to the others by the heat flux, and we gave that sum's delta function a Gaussian's standard deviation of 1.4 meV, which is four spacings of the lower half of the modes. The modes have Bose–Einstein statistics, and the structure is frozen at every temperature. Anharmonicity, the long free paths of sound waves, any electrons' heat and a film's interfaces are left out.", "known_error": "It usually reads low, and it failed its check on films. For about 55 bulk oxide glasses at room temperature, it gave a median 0.8 of the measured value, and 0.65 to 1.1 for eight in ten. About a quarter of those were measured as diffusivities, which we multiplied by our own heat capacities. For 19 oxide and nitride films the median was 0.8 too, but that range was 0.5 to 1.6, and it predicted the changes between one laboratory's films no better than assuming none. In–Zn and In–Ga–Zn oxides read 0.45 to 0.75, and no oxide of Hf or Zr could be checked. Other temperatures are nearly unchecked, and the cold values can be much lower still, as Si₃N₄'s was at 100 K.", "at_300_k_w_per_m_k": 0.841, "along_x_y_and_z_at_300_k_w_per_m_k": [0.763, 0.822, 0.937], "by_temperature_w_per_m_k": {"100 K": 0.439, "150 K": 0.596, "200 K": 0.705, "250 K": 0.782, "300 K": 0.841, "400 K": 0.921, "500 K": 0.972, "600 K": 1.0}}, "dielectric_response": {"method": "Perturbation theory in r²SCAN+rVV10 by our DFT code, on a shifted 2×2×2 mesh, with the ions' part from the harmonic modes at Γ. One soft mode can dominate that part in a cell.", "known_error": "These weren't themselves checked against measurements. In 356 oxide cells both constants were a median 2% above those of a method in VASP, whose static constant erred by about 25% against measured oxides. That one was 1.6 to 1.8 times too high for five of nine films with much La or Zr, and only 0.4 to 0.6 of the four highest measured constants, those of Nb₂O₅, SrTa₂O₆, LaLuO₃ and a bismuth borate.", "electronic_dielectric_constant": 2.32, "static_dielectric_constant": 5.31, "mean_born_charges_e": {"La": 3.66, "O": -1.7, "Si": 3.25}}, "run_times": ["r²SCAN+rVV10 relaxation, perturbation theory with a field and Allen–Feldman sums in our DFT code (100 atoms): 482 s on 16 vCPUs (AMD EPYC)."]}